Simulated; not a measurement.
{"formula": "MgZr2Ti", "space_group": "P4/mmm", "property": "surface energy and work function", "of": {"face": "(1 0 1)", "termination": "half a plane of Ti, with Zr at 0.80 Å beneath it as cut"}, "method": {"name": "r²SCAN on a slab", "program": "dft", "known_error": "In our r²SCAN tests, work functions were 0.2 eV too low on average and up to 0.7 (37 faces of 16 crystals), and five elements' mean surface energies within 21% of measurement; compounds' are untested."}, "notes": ["The surface stress is rough: in our test on one face of a metal, it went from 0.8 to 1.9 N/m with the mesh and the thickness.", "The cut leaves half of one plane on each side, and a face that ends in a whole plane can have very different values.", "The slab is bare and stoichiometric. A learned potential (PET-OMat) chose its cut and starting positions, from which r²SCAN relaxed it. A reconstruction may have been missed, and no other thickness was tried."], "structure": {"cell": {"a": 3.036, "c": 9.397}, "sites": [["Mg", "1a", 0, 0, 0], ["Zr", "2h", 0.5, 0.5, 0.2764], ["Ti", "1b", 0, 0, 0.5]], "relaxed_in": "r²SCAN", "starting_structure": "a calculated one from the Alexandria database", "slab": {"atoms": 40, "thickness_A": 14.4, "surface_cell": {"a": 3.04, "b": 19.75, "gamma": 90.0}}}, "values": {"surface_energy_J_per_m2": 1.65, "work_function_eV": 3.62, "tensile_surface_stress_averaged_over_directions_N_per_m": 1.7, "outer_atoms_move_out_from_slab_middle_A": {"Ti": -0.2}}, "ground_state": {"method": "r²SCAN", "program": "dft", "energy_above_hull_meV_per_atom": 18, "magnetic_order": "none"}, "notes_on_the_results": {"notes": ["The cut breaks 13.3 Mg–Zr (3.37 Å), 13.3 Zr–Ti (3.00 Å), 6.7 Zr–Zr (3.04 Å), 3.3 Mg–Mg (3.04 Å) and 3.3 Ti–Ti (3.04 Å) bonds per nm², for the two new faces together.", "Another cut of this face gives 1.66 J/m², as the mean of its two sides."]}, "run_times": {"this_property": ["The learned potential PET-OMat, first guess at the structure, which DFT may not use (4 atoms): 8 s on 4 vCPUs (AMD EPYC).", "The learned potential PET-OMat, screening and relaxations of candidate slabs, 3 runs (at most 112 atoms): from 32 s (1 face) to 2.7 min (14 faces) on 16 vCPUs (AMD EPYC), summing to 3.9 min.", "r²SCAN relaxation in a fixed cell (8 atoms, 144 k-points, cell with vacuum, 4 steps): 18 s on 4 vCPUs (Intel Xeon).", "r²SCAN relaxation in a fixed cell, 4 runs (cell with vacuum): from 41 s (20 atoms, 48 k-points, 5 steps) to 76 s (40 atoms, 24 k-points, 6 steps) on 16 vCPUs (AMD EPYC), summing to 3.5 min.", "r²SCAN single point, 6 runs: from 12 s (4 atoms, 2,268 k-points) to 72 s (8 atoms, 1,242 k-points) on 4 vCPUs (Intel Xeon), summing to 3.5 min.", "r²SCAN single point, 4 runs (cell with vacuum): from 36 s (20 atoms, 108 k-points) to 70 s (40 atoms, 54 k-points) on 16 vCPUs (AMD EPYC), summing to 3.4 min.", "Together these used 3.1 vCPU-hours.", "These runs were for 5 cuts of its faces together."]}}